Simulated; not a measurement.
{"formula": "CeSe2Br2", "space_group": "P-1", "property": "electric field gradients and quadrupole couplings", "method": {"name": "r²SCAN+rVV10", "program": "dft", "known_error": "In our tests on 74 crystals, 83 quadrupole couplings of various elements lay typically 10% from the measured ones, and within 25% four times in five, though small ones can be far off."}, "notes": ["The gradients are for atoms at rest. Vzz is the tensor's principal value of largest size. A coupling is the size of eQVzz/h, for the isotope's tabulated quadrupole moment Q (Stone, IAEA, INDC(NDS)-0833, 2021). A site's number counts its element's sites in the structure's order.", "Spin–orbit coupling is left out, which can move the gradients at and beside Ce. In our tests it moved some heavy elements' by next to nothing, and Bi's in Bi₂Se₃ by over half.", "The remaining notes are on the crystal's structure and ground state.", "r²SCAN leaves the 4f electron of trivalent Ce at the Fermi level, which can make an insulator a metal. A partly filled 4f shell has several states in r²SCAN, and a calculation can end in one that is up to 0.1 eV per atom above the lowest."], "caution": "Some of these results are doubtful; see the notes after them.", "values": {"sites": {"Ce": {"Vzz_1e21_V_per_m2": null}, "Se1": {"Vzz_1e21_V_per_m2": 46.7, "asymmetry": 0.14}, "Se2": {"Vzz_1e21_V_per_m2": 45.4, "asymmetry": 0.15}, "Br1": {"Vzz_1e21_V_per_m2": -7.72, "asymmetry": 0.81, "Vzz_axis": "at 89° to its shortest bond (to Ce)", "isotope": "79Br", "quadrupole_coupling_size_MHz": 57.6, "highest_NQR_line_MHz": 31.8}, "Br2": {"Vzz_1e21_V_per_m2": -9.26, "asymmetry": 0.5, "Vzz_axis": "at 88° to its shortest bond (to Ce)", "isotope": "79Br", "quadrupole_coupling_size_MHz": 69.1, "highest_NQR_line_MHz": 36.0}}}, "structure": {"cell": {"a": 7.153, "b": 7.531, "c": 7.468, "alpha": 65.73, "beta": 67.12, "gamma": 61.74}, "sites": [["Ce", "2i", 0.1468, 0.2022, 0.0023], ["Se", "2i", 0.0701, 0.5929, 0.6708], ["Se", "2i", 0.2473, 0.464, 0.1258], ["Br", "2i", 0.1872, 0.9798, 0.7454], ["Br", "2i", 0.4108, 0.8314, 0.2552]], "relaxed_in": "r²SCAN+rVV10", "starting_structure": "a calculated one from the Alexandria database"}, "ground_state": {"method": "r²SCAN+rVV10", "program": "dft", "energy_above_hull_meV_per_atom": 66, "magnetic_order": "none"}, "notes_on_the_results": {"notes": ["In 10²¹ V/m², Vzz comes out as −3.63 (asymmetry 0.13) at Ce. That isn't given as a value, since the f shell may be partly filled, and this calculation can't be relied on for which of its orbitals are filled.", "By Löwdin's projections, Br1's p orbital along the axis of Vzz holds 1.83 electrons, and the two across it 1.73 each on average; Br2's p orbital along the axis of Vzz holds 1.84 electrons, and the two across it 1.74 each on average. These counts move charge from anions to cations, so they compare only between sites with like neighbours, and to about 0.03 electron. In our tests an imbalance of under 0.2 electron followed the gradient poorly.", "Where the asymmetry is near 1, Vzz's sign and axis say little.", "The remaining notes are on the crystal's structure and ground state.", "At its size, the gap in r²SCAN+rVV10 is typically 20 to 40% too narrow, by our tests, and can be under half the real one.", "Its Ce comes out tetravalent, with no moment, which is doubtful in a compound without N, O, F or Cl: in our tests Ce was trivalent in all 30 such compounds that had a gap and a measured structure, though most of their formulas ask for that. So the real crystal, if it exists, may have moments on Ce, and then a narrower gap or none, whatever the method's usual error."]}, "run_times": {"this_property": ["r²SCAN+rVV10 single point with electric field gradients (10 atoms, 150 k-points): 53 s on 16 vCPUs (Intel Xeon).", "r²SCAN+rVV10 single point (10 atoms, 150 k-points): 66 s on 16 vCPUs (Intel Xeon).", "Together these used 32 vCPU-minutes."]}}